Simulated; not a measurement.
{"property": "XPS core-level shifts at a defect", "host": "hexagonal La₂O₃", "formula": "La2O3", "space_group": "P-3m1", "defect": "Y on a site of La next to Y on a site of La", "symbol": "Y_La–Y_La(0)", "charge": 0, "series": ["Core-level shifts of Y in hexagonal La₂O₃", "Core-level shifts of the host's atoms around a guest on a site of La next to Y on a site of La in hexagonal La₂O₃"], "method": "Every value is calculated by DFT, and not measured, in the plane-wave PAW program VASP 6.6.1. The cell has 120 sites, on a lattice from r²SCAN in our DFT code, with one mean-value k-point, a cutoff of 410 eV and the PAW files La, O and Y_sv. The start is the lowest state of this charge in an earlier search of many sites, shapes and spins, in r²SCAN and HSE06. Its relaxation is in the meta-GGA r²SCAN, as a closed shell. That state's bonds, charges and core levels are used to choose at most three atoms, within 5.5 Å of the defect. On that structure, r²SCAN, the screened hybrid HSE06 and the GGA PBEsol give each one's binding energy as the difference of two total energies (ΔSCF), without and with a whole core hole. Its electron leaves the cell, the valence electrons relax, and the atoms and the other core electrons are held. The hole has no spin, and there is no spin–orbit coupling. Such an energy holds a constant of the PAW file, so only its shift is given, from a reference in the same supercell. Our own code aligns each cell with the perfect one by its far atoms' core levels, and takes out the potential of a charged defect's images, as Kumagai and Oba's point charges (Phys. Rev. B 89, 195205) in the crystal's calculated static permittivity. Bader charges are from critic2, with the smooth valence density summed in the whole density's basins, so they can differ from all-electron ones. The warm-ups start from neutral atoms' density, which in a charged cell draws a harmless warning from VASP's mixer (BRMIX).", "definitions": "A positive shift is to a higher binding energy. It's that between two peaks of one sample, with one Fermi level, in the limit of few defects. A defect that moves the Fermi level also moves all the peaks together, which isn't counted. A charged defect's own potential is counted, with no screening by free carriers or by a nearby defect of the other sign. The initial-state part is from the Kohn–Sham core level in the ground state, and the screening part is the rest, which is negative where the electrons screen the hole better than at the reference. The final state is the one that an SCF with a closed shell reached, and there are no satellites, widths or intensities. Few atoms lie beside a dilute defect, so a shift doesn't show that its peak could be seen. A small v is a vacancy.", "lab_check": "This method missed its lab check, whose mark was a mean miss of 25%. On 36 shifts of a host's atom with one or two known bonds changed, r²SCAN's mean miss was 0.63 eV, or 56% of the measured shifts' mean size (59% in HSE06 and 52% in PBEsol). Of the 34 that were measured at 0.3 eV or more, it gave 33 the right sign and 1 almost no shift, but it gave the smaller shift of Si–H in silicon the wrong sign. All are lines of O, C, Si, Ge or As, so no metal's line was checked, and none was measured at a lone defect in a bulk crystal. They are of the same bond at a surface, at an interface or in a film, where its strain, screening and charge differ. Our shift was too large in 13 of the 14 where our defect was charged (mostly O–H), and too small in 15 of the 22 where it was neutral. On 6 shifts between two forms of a guest, mostly in heavily doped or implanted samples, r²SCAN's mean miss was 2.55 eV (89%), with every sign right. Most of that miss is from two shifts in SiO₂ between forms of opposite charge, which it made about 2.5 times too large.", "known_error": "In our tests in r²SCAN, a cell about twice as large moved 35 shifts at 16 charged defects by a mean 0.02 eV (1.5% of their mean size) and at most 0.08, and 12 shifts at 6 neutral ones by a mean 0.04 eV (6%) and at most 0.15, at a deep defect in silicon. A cutoff of 600 eV with harder PAW files for the light elements moved 20 shifts by a mean 0.01 eV (0.7%). Like atoms' core levels in the perfect cells differ by up to 0.04 eV, and mostly by under 0.01, so a shift of under 0.1 eV means little. Searching 61 defects again, with three times the random moves, found a lower state at 7 of their 183 stable charges (4%).", "lines": [{"line": "Y 3d", "atom": "Y1", "which": "the defect's own Y", "neighbours_in_r²SCAN": "7 O at 2.24 to 2.74 Å", "Bader_charge_in_r²SCAN_e": 2.19, "against": "the line of Y_La(0) in the same crystal", "shift_eV": {"r²SCAN": -0.03, "HSE06": -0.04, "PBEsol": -0.03}, "agreement_between_methods": "The three methods agree that it's within 0.1 eV of zero. They span 0.01 eV.", "parts_in_r²SCAN_eV": {"initial_state": -0.05, "screening": 0.02}, "alignment_and_images_included_in_r²SCAN_eV": -0.09, "reference_sites_in_r²SCAN": [{"neighbours": "7 O at 2.25 to 2.69 Å", "Bader_charge_e": 2.19}]}, {"line": "O 1s", "atom": "O4", "which": "the O whose bonds the defect changes most, or one of several such, which is on or near a site of its own, 2.2 Å from the nearest part of the defect", "neighbours_in_r²SCAN": "2 Y at 2.24 to 2.33 Å and 2 La at 2.35 Å", "Bader_charge_in_r²SCAN_e": -1.39, "against": "the line of O on the same kind of site in the perfect crystal", "shift_eV": {"r²SCAN": 0.02, "HSE06": 0.01, "PBEsol": 0.02}, "shift_from_the_mean_line_of_all_its_sites_eV": {"r²SCAN": 0.15, "HSE06": 0.15, "PBEsol": 0.15}, "agreement_between_methods": "The three methods agree that it's within 0.1 eV of zero. They span 0.01 eV.", "parts_in_r²SCAN_eV": {"initial_state": -0.11, "screening": 0.13}, "alignment_and_images_included_in_r²SCAN_eV": -0.21, "reference_sites_in_r²SCAN": [{"share": 0.33, "neighbours": "6 La at 2.73 Å", "Bader_charge_e": -1.44, "shift_from_the_mean_eV": -0.26}, {"is_this_atom's": true, "share": 0.67, "neighbours": "4 La at 2.37 to 2.45 Å", "Bader_charge_e": -1.36, "shift_from_the_mean_eV": 0.13}]}], "structure_in_r²SCAN": {"shape": "One Y lies on a 7-fold site of La, with 7 O at 2.24 to 2.74 Å. One Y lies on a 7-fold site of La, with 7 O at 2.23 to 2.79 Å. Those two atoms are 3.67 Å apart.", "largest_force_eV_per_Å": 0.03, "triplet_above_the_closed_shell_at_this_structure_and_k_point_eV": 4.34, "nearest_and_most_shifted_atoms": {"columns": "atom, x, y and z (Å from the defect's middle), Bader charge (e), and initial-state shift (eV; La 3d, O 1s and Y 3d) from its own site in the perfect crystal, or for one of the defect's own atoms from its reference", "rows": ["Y1 0.000 1.091 1.479 +2.19 -0.05", "Y2 0.000 -1.091 -1.479 +2.19 -0.05", "O3 0.000 1.052 -0.854 -1.39 -0.11", "O4 0.001 -1.056 0.854 -1.39 -0.11", "O5 1.863 -2.231 -0.905 -1.39 -0.03", "O6 -1.864 -2.231 -0.905 -1.39 -0.03", "O7 1.871 2.217 0.896 -1.39 -0.03", "O8 -1.870 2.219 0.896 -1.39 -0.03", "O9 -1.815 -0.059 -3.010 -1.45 -0.02", "O10 1.815 -0.059 -3.011 -1.45 -0.02", "O11 -1.819 0.048 3.009 -1.45 -0.02", "O12 1.819 0.048 3.011 -1.45 -0.02", "O13 0.000 3.319 3.071 -1.45 -0.04", "O14 0.000 -3.360 -3.093 -1.45 -0.04", "La15 -1.914 -2.242 1.542 +2.08 -0.02", "La16 1.914 -2.242 1.541 +2.08 -0.02", "La17 0.001 1.095 -4.560 +2.09 -0.08", "La18 0.001 -1.108 4.557 +2.09 -0.08", "La19 -3.887 -1.155 -1.547 +2.09 +0.08", "La20 3.888 -1.154 -1.547 +2.09 +0.08", "La21 0.001 5.658 -1.548 +2.09 +0.09", "La22 0.000 -5.673 1.543 +2.09 +0.09"]}, "references": {"Y_La(0)": "One Y lies on a 7-fold site of La, with 7 O at 2.25 to 2.69 Å."}, "primitive_cell_Å": ["3.9352 0.0000 0.0000", "-1.9676 3.4080 0.0000", "0.0000 0.0000 6.1270"], "supercell_matrix": [[2, 4, 0], [2, -2, 0], [-1, -2, -2]], "nearest_image_Å": 13.6}, "run_times": ["r²SCAN relaxation in VASP, with core levels and a triplet's single point, 2 runs (120 atoms): 2,207 to 3,295 s each on 16 vCPUs (AMD EPYC, Intel Xeon).", "r²SCAN relaxation of the perfect cell in VASP, with core levels (120 atoms): 1,021 s on 16 vCPUs (AMD EPYC).", "r²SCAN single point in VASP, and its Bader charges in critic2, 3 runs (120 atoms): 481 to 1,775 s each on 16 vCPUs (AMD EPYC, Intel Xeon).", "r²SCAN single points without a core hole and with each, in VASP, from a semilocal warm-up, 3 runs (120 atoms): 2,306 to 3,092 s each on 16 vCPUs (AMD EPYC, Intel Xeon).", "HSE06 single point without a core hole, in VASP, from a semilocal warm-up, 3 runs (120 atoms): 1,509 to 1,659 s each on 16 vCPUs (AMD EPYC, Intel Xeon).", "HSE06 single point with a core hole, in VASP, from a semilocal warm-up, 5 runs (120 atoms): 1,027 to 2,555 s each on 16 vCPUs (AMD EPYC, Intel Xeon).", "PBEsol single points without a core hole and with each, in VASP, from a semilocal warm-up, 3 runs (120 atoms): 617 to 1,346 s each on 16 vCPUs (AMD EPYC).", "PBEsol single point without a core hole, in VASP, from a semilocal warm-up (120 atoms): 292 s on 16 vCPUs (AMD EPYC)."]}